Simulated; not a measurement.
{"formula": "BaV6O11", "space_group": "P6_3/mmc", "property": "relaxed structure and ground state", "method": {"name": "PBE", "program": "dft", "in_general": "The crystal is relaxed with density functional theory in a plane-wave PAW code, using PBE, a GGA functional, with spin. DFT starts from a learned potential's guess (PET-MAD or PET-OMat) where that lies near the starting structure, and from the starting structure too where the guess goes far. A few collinear magnetic orders are tried wherever a moment survives, and the relaxation keeps the starting symmetry unless such an order lowers it. All this is at 0 K, for perfectly ordered crystals, without zero-point energy, spin–orbit coupling, a Hubbard U or long-range dispersion forces.", "caveats": ["The ground state's runs didn't search the filling of the open d or f shell, so a state of lower energy, perhaps with a gap, may have been missed."]}, "notes": ["The V ions lie on a symmetry axis with their d level partly filled, and no run started from a Jahn–Teller distortion that alternates from ion to ion. So PBE could have missed a gap that needs such a distortion, or an order of the orbitals or charges."], "structure": {"cell": {"a": 5.831, "c": 13.313}, "sites": [["Ba", "2c", "1/3", "2/3", 0.25], ["V", "2d", "1/3", "2/3", 0.75], ["V", "4e", 0, 0, 0.1466], ["V", "6g", 0.5, 0, 0], ["O", "4f", "1/3", "2/3", 0.587], ["O", "6h", 0.8489, 0.6978, 0.25], ["O", "12k", 0.1699, 0.3398, 0.0793]], "relaxed_in": "PBE", "starting_structure": "a calculated one from the Materials Project", "before_relaxation": {"space_group": "P6_3/mmc", "cell": {"a": 5.818, "c": 13.258}, "sites": [["Ba", "2c", "1/3", "2/3", 0.25], ["V", "2d", "1/3", "2/3", 0.75], ["V", "4e", 0, 0, 0.1467], ["V", "6g", 0.5, 0, 0], ["O", "4f", "1/3", "2/3", 0.5859], ["O", "6h", 0.8505, 0.701, 0.25], ["O", "12k", 0.1703, 0.3406, 0.0788]]}}, "values": {"volume_Å3_per_atom": 10.89, "density_g_per_cm3": 5.24, "formation_energy_eV_per_atom": -2.421, "band_gap_eV": 0.0, "magnetic_order": "ferromagnetic", "net_spin_moment_μB_per_formula_unit": 10.0, "largest_atomic_spin_moment_μB": 1.31}, "notes_on_the_results": {"notes": ["Relaxed BaV₆O₁₁: space group P6_3/mmc, 36 atoms in the primitive cell, 10.89 Å³ per atom, 5.24 g/cm³", "Neighbours: Ba has 12 O (6 at 2.81 and 6 at 2.92 Å) [BaO₁₂ anticuboctahedron]. V1 has 5 O (3 at 1.84 and 2 at 2.17 Å) [VO₅ trigonal bipyramid]. V2 and V3 have 6 O at 1.94 to 2.06 Å [VO₆ octahedron, angles 80 to 100°]. O1 has 4 V (3 at 2.04 and 1 at 2.17 Å). O2 has 3 V (1 at 1.84 and 2 at 2.06 Å) and 2 Ba at 2.92 Å. O3 has 3 V (1 at 1.94 and 2 at 1.97 Å) and 1 Ba at 2.81 Å. The shortest V–V distance is 2.75 Å and Ba–V 3.37 Å.", "Formation energy: −2.421 eV per atom, from bcc Ba (space group Im-3m), bcc V (space group Im-3m) and O₂ molecules.", "Magnetism: ferromagnetic, with a net moment of 10.00 μB per formula unit (μ₀M = 0.595 T). The moments within atomic spheres, whose radii are about 0.4 of each atom's shortest bond and so grow with it, are V1 1.24, V2 1.31, V3 1.26, O3 −0.03 μB.", "This is the lowest state found from 12 collinear starts. On the structure relaxed from parallel spins, rougher runs with fewer k-points give the states these energies in meV per V, by the share of pairs that are opposed: parallel, 0; none of V2–V2 at 2.75 Å, 2/3 of V3–V3 at 2.92 Å and none of V1–V2 at 3.64 Å, +16.4; all of V2–V2 at 2.75 Å, none of V3–V3 at 2.92 Å and half of V1–V2 at 3.64 Å, +23. With each relaxed and with the full k-points, the best other state lies 11.2 meV per V higher. The list leaves out further states, from +40 up.", "Band gap (PBE): none, so it is a metal. The density of states at the Fermi level, averaged over about 0.1 eV, is 0.64 per eV per atom. Its spin polarisation is 100%, in favour of the majority spin. It is a half-metal: the minority spin has a gap of 2.90 eV, with the Fermi level 2.70 eV above the gap's lower edge."]}, "run_times": {"this_calculation": ["The learned potential PET-OMat, first guess at the structure, which DFT may not use (36 atoms): 14 s on 4 vCPUs (Intel Xeon).", "PBE single point, 6 runs (36 atoms): from 13 s (75 k-points, light settings) to 27 s (32 k-points, spin-polarised) on 4 vCPUs (Intel Xeon), summing to 2.2 min.", "PBE single point, 11 runs (spin-polarised): from 10 s (36 atoms, 75 k-points, light settings) to 92 s (72 atoms, 54 k-points, light settings) on 16 vCPUs, summing to 5.8 min.", "PBE relaxation, 3 runs (36 atoms, 147 k-points, spin-polarised): from 42 s (6 steps) to 1.8 min (8 steps) on 16 vCPUs, summing to 3.3 min.", "PBE single point with band energies, 2 runs (36 atoms, 324 k-points, spin-polarised): 37 s (bands at 3 k-points) and 40 s (bands at 72 k-points) on 16 vCPUs (AMD EPYC).", "Together these used 2.9 vCPU-hours."]}}